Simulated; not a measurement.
{"material": "amorphous SiO₂/largely crystalline HfO₂ with an oxide layer of 75% Pb and 25% Ce", "family": "dipole layers between amorphous silica and largely crystalline hafnia", "design": {"dopant": "Pb", "codopant": "Ce", "share": 25}, "added_cations_1e14_per_cm2": {"Ce": 1.81, "Pb": 5.44}, "method": "Learned potentials made this structure. NEP89 quenched the two films, and PET-MAD relaxed them, and then, with every mass set to 25 u, melted the middle of the stack at 5000 K, held it at 3200 K for 4.5 ps, cooled it to 1400 K in 9 ps and then to 100 K, and relaxed it. r²SCAN at 500 eV (PAW, Γ point, dipole correction) then relaxed it for up to 12 steps, towards 0.12 eV/Å. Atoms tagged 0 stayed where the potentials put them, and those tagged 2 moved as one body. The undoped stacks' and crystalline oxides' values were calculated beforehand in the DFT code, with the same PAW files. A threshold shift is the vacuum step of a blank, which is the same stack with a layer of HfO₂, less this stack's.", "check_against_measurements": "This method missed its check: for six elements, differences between mean shifts were 0.32 V off, where 0.25 was allowed and predicting no change gives 0.44. That supports a large change's direction, and not its size. The other quantities are unchecked. No measured shift was compared for Ce. No measured shift was compared for Pb.", "limits": "There is no silicon channel, gate metal or fixed charge, and the layer was put at the interface by hand. The potentials have no explicit long-range electrostatics. PET-MAD's energies favour large dipoles more than r²SCAN's do, so it probably exaggerates differences between layers. The slab's free faces can set its gap. The melt's height is fixed by an assumed volume for each oxide, which the added thickness mostly repeats.", "note": "This is one small glass. Its step scatters from glass to glass by 0.6 to 1.2 V, depending on the layer, so only the mean of many is a prediction. A state's shares are as the DFT code divides it among the atoms, and another division would give other shares.", "zero_of_the_shifts": "The blank only adds HfO₂ to HfO₂, which should shift nothing, yet its vacuum step lies 0.26 ± 0.05 V from that of the stack with no layer, for an unknown cause. So the zero of these shifts is unsure by about that much, and those from the blank were mostly more negative than the measured ones.", "threshold_shift_of_all_cells_V": {"mean": -0.707, "standard_error": 0.065, "cells": 122, "mean_from_the_stack_with_no_layer": -0.448}, "r2SCAN": {"vacuum_step_hafnia_less_silica_eV": -0.595, "slab_gap_eV": 1.178, "highest_filled_state_shares": {"Si": 0.0, "O": 0.69, "Hf": 0.05, "Pb": 0.25, "Ce": 0.01}, "lowest_empty_state_shares": {"Si": 0.0, "O": 0.04, "Hf": 0.0, "Pb": 0.0, "Ce": 0.96}, "threshold_shift_V": -0.257, "largest_force_left_eV_per_angstrom": 0.592, "dopants": {"Ce": {"effective_coordination_number": 4.56, "oxygen_bond_angstrom": 2.186, "share_of_its_oxygens_on_Si": 0.64, "share_of_its_oxygens_on_Hf": 0.45}, "Pb": {"effective_coordination_number": 3.57, "oxygen_bond_angstrom": 2.379, "share_of_its_oxygens_on_Si": 0.1, "share_of_its_oxygens_on_Hf": 0.9}}, "Si_O_Si_bridges": 44, "oxygens_on_one_Si": 8, "O_O_bonds": 0}, "structure_from_the_learned_potentials": {"cell_angstrom": [10.5, 10.5, 30.0], "elements": "Si O Si O O O O O O Si O O O O Si Si O Si O Si O O O O Si O Si Si O O Si O O Si Si Si O O O Si O Si O O O Si Si Si Si O O O O O O O O O O O Si Si O O Si O O Si O O O O O O O Hf Hf O O Hf O O O Hf O O Hf O Hf O O Hf O Hf O O Hf Hf O O Hf O O Hf O O O O Hf Hf Hf O O O O O Hf O Hf O O O O O O O O Hf Hf O O O Hf Hf Hf O O O O O O Hf Hf O Pb O Ce Pb Ce O Pb O O Pb Pb O Pb O O O O O", "tags": "000101000011010100011110011110011111011001010010000110010001110111100011112121111121212121212111112212112121222211122122222112111221221212221222111111111111111111", "positions_angstrom": [[9.522, 5.212, 6.663], [1.116, 10.161, 7.874], [8.882, 2.516, 6.656], [2.336, 9.435, 12.128], [2.77, 6.05, 5.831], [8.013, 1.168, 13.254], [8.828, 3.955, 5.879], [6.67, 3.954, 9.229], [2.35, 8.626, 5.948], [1.227, 9.735, 6.284], [0.262, 7.98, 12.787], [8.223, 6.742, 13.291], [7.623, 1.512, 6.389], [4.693, 0.008, 11.599], [9.323, 7.994, 6.603], [3.446, 4.439, 9.378], [2.025, 3.406, 5.568], [4.542, 7.228, 9.114], [2.175, 1.933, 7.619], [3.105, 0.304, 11.503], [7.86, 3.718, 12.737], [0.528, 1.567, 9.712], [2.738, 1.5, 12.534], [5.944, 7.46, 8.295], [6.15, 8.318, 6.915], [5.737, 8.396, 12.772], [9.156, 7.712, 12.43], [10.088, 8.042, 9.712], [2.75, 0.455, 9.911], [8.635, 5.38, 8.031], [1.447, 2.0, 6.162], [8.613, 1.243, 10.641], [6.3, 2.23, 11.22], [9.238, 0.074, 13.303], [9.232, 4.175, 11.983], [10.169, 1.514, 11.054], [1.71, 0.561, 5.441], [4.289, 3.106, 9.759], [4.608, 8.247, 10.357], [3.375, 7.465, 6.399], [9.518, 6.581, 5.82], [6.975, 2.328, 12.712], [7.717, 8.217, 6.495], [4.381, 5.736, 9.71], [3.365, 7.484, 8.024], [2.111, 4.739, 6.544], [1.594, 7.98, 11.81], [8.258, 4.146, 9.006], [6.875, 0.624, 7.555], [3.033, 4.495, 7.84], [9.944, 7.774, 8.109], [8.564, 9.217, 12.746], [10.474, 0.47, 12.266], [5.924, 9.937, 7.007], [8.842, 2.826, 8.254], [9.65, 9.556, 10.062], [4.935, 7.755, 5.944], [0.576, 4.932, 7.043], [10.242, 9.147, 5.914], [1.121, 7.894, 10.239], [8.225, 10.298, 9.987], [5.83, 2.655, 9.718], [5.98, 1.523, 8.548], [6.915, 9.593, 10.599], [5.534, 9.143, 11.358], [8.896, 4.476, 10.436], [9.147, 7.269, 10.825], [1.67, 0.915, 8.771], [10.326, 1.927, 6.284], [8.086, 10.448, 8.4], [2.112, 4.407, 10.261], [1.967, 1.907, 15.319], [6.102, 4.369, 18.277], [3.937, 0.309, 14.615], [1.366, 4.715, 24.555], [3.651, 8.099, 17.158], [8.371, 6.16, 23.025], [6.721, 0.956, 18.231], [1.51, 6.256, 20.829], [10.127, 7.386, 20.415], [3.408, 1.25, 17.962], [8.439, 1.19, 20.996], [6.614, 2.324, 22.549], [10.187, 2.302, 20.339], [1.359, 2.272, 24.492], [8.697, 8.709, 20.035], [3.115, 3.568, 24.131], [8.666, 3.373, 19.271], [6.616, 3.574, 24.135], [6.188, 9.42, 19.891], [4.869, 9.966, 24.551], [1.404, 4.867, 19.126], [10.113, 7.567, 22.534], [3.038, 7.586, 20.382], [8.326, 6.216, 20.823], [1.136, 0.979, 20.806], [7.934, 0.034, 19.561], [4.906, 0.215, 18.809], [6.619, 10.294, 22.738], [8.372, 9.972, 24.549], [3.841, 2.397, 14.315], [3.119, 5.038, 22.739], [1.194, 8.61, 20.179], [6.714, 7.581, 20.372], [10.115, 10.294, 22.728], [3.612, 9.034, 19.074], [3.114, 2.317, 22.543], [4.782, 1.095, 20.645], [4.869, 0.909, 23.029], [10.119, 8.821, 24.117], [1.367, 0.906, 23.016], [10.108, 2.321, 22.537], [3.237, 3.887, 18.789], [9.576, 0.721, 18.679], [4.051, 3.452, 16.134], [8.367, 2.279, 24.501], [4.869, 6.157, 23.028], [5.801, 2.345, 13.811], [3.12, 8.82, 24.121], [6.629, 7.572, 22.543], [3.122, 7.566, 22.539], [3.121, 10.29, 22.731], [4.863, 4.718, 24.559], [5.055, 9.463, 16.971], [1.568, 4.732, 16.96], [1.368, 7.524, 24.487], [4.876, 6.712, 20.84], [2.302, 2.704, 17.167], [7.963, 5.161, 18.643], [8.378, 7.528, 24.5], [6.618, 5.045, 22.746], [0.812, 3.872, 20.658], [8.367, 0.913, 23.023], [1.368, 6.152, 23.021], [4.446, 4.946, 17.467], [4.862, 2.275, 24.505], [10.213, 6.141, 18.768], [4.874, 7.525, 24.498], [8.368, 4.723, 24.556], [10.118, 5.039, 22.735], [4.591, 6.578, 16.306], [6.624, 8.822, 24.127], [10.114, 3.568, 24.127], [1.37, 9.966, 24.542], [4.636, 3.258, 20.716], [10.006, 10.441, 14.707], [1.756, 10.302, 14.534], [8.773, 2.34, 17.231], [1.82, 4.635, 12.308], [3.418, 4.108, 13.432], [1.298, 10.409, 18.852], [2.486, 6.726, 12.216], [10.211, 5.193, 12.73], [5.94, 10.06, 15.009], [10.418, 6.08, 16.28], [10.302, 2.92, 11.848], [6.116, 6.319, 13.497], [0.708, 2.754, 18.382], [2.217, 8.795, 15.975], [3.067, 6.512, 18.578], [8.672, 4.876, 16.834], [6.899, 6.87, 18.598]]}, "structure_after_r2SCAN": {"cell_angstrom": [10.5, 10.5, 30.0], "elements": "Si O Si O O O O O O Si O O O O Si Si O Si O Si O O O O Si O Si Si O O Si O O Si Si Si O O O Si O Si O O O Si Si Si Si O O O O O O O O O O O Si Si O O Si O O Si O O O O O O O Hf Hf O O Hf O O O Hf O O Hf O Hf O O Hf O Hf O O Hf Hf O O Hf O O Hf O O O O Hf Hf Hf O O O O O Hf O Hf O O O O O O O O Hf Hf O O O Hf Hf Hf O O O O O O Hf Hf O Pb O Ce Pb Ce O Pb O O Pb Pb O Pb O O O O O", "tags": "000101000011010100011110011110011111011001010010000110010001110111100011112121111121212121212111112212112121222211122122222112111221221212221222111111111111111111", "positions_angstrom": [[9.522, 5.212, 6.663], [1.116, 10.161, 7.874], [8.882, 2.516, 6.656], [2.316, 9.423, 11.971], [2.77, 6.05, 5.831], [8.018, 1.208, 13.148], [8.828, 3.955, 5.879], [6.67, 3.954, 9.229], [2.35, 8.626, 5.948], [1.227, 9.735, 6.284], [0.2, 8.021, 12.719], [8.197, 6.776, 13.334], [7.623, 1.512, 6.389], [4.736, -0.017, 11.537], [9.323, 7.994, 6.603], [3.4, 4.457, 9.4], [2.025, 3.406, 5.568], [4.542, 7.228, 9.114], [2.175, 1.933, 7.619], [3.16, 0.242, 11.331], [7.872, 3.754, 12.683], [0.595, 1.574, 9.76], [2.741, 1.484, 12.252], [5.944, 7.46, 8.295], [6.15, 8.318, 6.915], [5.72, 8.368, 12.761], [9.088, 7.725, 12.409], [10.059, 8.01, 9.713], [2.84, 0.37, 9.75], [8.635, 5.38, 8.031], [1.447, 2.0, 6.162], [8.647, 1.243, 10.612], [6.284, 2.238, 11.186], [9.189, 0.093, 13.273], [9.252, 4.194, 11.954], [10.187, 1.53, 11.063], [1.71, 0.561, 5.441], [4.258, 3.118, 9.733], [4.612, 8.244, 10.347], [3.375, 7.465, 6.399], [9.518, 6.581, 5.82], [6.991, 2.376, 12.646], [7.717, 8.217, 6.495], [4.363, 5.741, 9.713], [3.365, 7.484, 8.024], [2.111, 4.739, 6.544], [1.555, 7.948, 11.79], [8.258, 4.146, 9.006], [6.875, 0.624, 7.555], [3.033, 4.495, 7.84], [9.944, 7.774, 8.109], [8.517, 9.244, 12.724], [10.474, 0.466, 12.266], [5.924, 9.937, 7.007], [8.842, 2.826, 8.254], [9.682, 9.548, 10.057], [4.935, 7.755, 5.944], [0.576, 4.932, 7.043], [10.242, 9.147, 5.914], [1.081, 7.773, 10.229], [8.252, 10.288, 9.98], [5.798, 2.67, 9.692], [5.98, 1.523, 8.548], [6.949, 9.564, 10.586], [5.569, 9.103, 11.345], [8.941, 4.485, 10.409], [9.051, 7.284, 10.804], [1.67, 0.915, 8.771], [10.326, 1.927, 6.284], [8.086, 10.448, 8.4], [2.06, 4.463, 10.28], [1.795, 2.227, 14.518], [5.54, 3.872, 17.976], [3.864, 0.41, 14.362], [0.604, 4.477, 23.688], [3.173, 7.872, 16.38], [7.609, 5.922, 22.158], [6.057, 0.708, 17.295], [0.789, 6.07, 19.959], [9.407, 7.217, 19.554], [2.744, 1.033, 17.017], [7.71, 0.905, 20.096], [5.852, 2.086, 21.682], [9.526, 2.018, 19.536], [0.597, 2.033, 23.626], [7.925, 8.382, 18.931], [2.353, 3.329, 23.264], [8.184, 3.18, 18.381], [5.854, 3.336, 23.269], [5.51, 9.216, 19.076], [4.107, 9.728, 23.685], [0.65, 4.649, 18.375], [9.351, 7.329, 21.667], [2.29, 7.454, 19.542], [7.523, 6.013, 19.933], [0.444, 0.695, 19.948], [7.28, -0.221, 18.604], [4.222, 0.046, 18.02], [5.857, 10.056, 21.872], [7.61, 9.734, 23.683], [3.896, 2.443, 13.971], [2.357, 4.8, 21.873], [0.44, 8.42, 19.279], [5.899, 7.344, 19.534], [9.353, 10.055, 21.861], [2.914, 8.925, 18.275], [2.352, 2.079, 21.677], [4.094, 0.906, 19.801], [4.107, 0.67, 22.163], [9.357, 8.583, 23.251], [0.605, 0.667, 22.15], [9.346, 2.083, 21.671], [2.64, 3.896, 18.099], [8.932, 0.538, 17.799], [3.759, 3.536, 15.702], [7.605, 2.041, 23.634], [4.107, 5.918, 22.161], [5.877, 2.383, 13.796], [2.358, 8.581, 23.255], [5.867, 7.334, 21.676], [2.36, 7.327, 21.672], [2.359, 10.052, 21.864], [4.101, 4.48, 23.693], [4.643, 9.136, 16.355], [0.768, 4.57, 16.214], [0.606, 7.286, 23.62], [4.097, 6.495, 20.028], [1.883, 2.788, 16.469], [7.312, 4.899, 17.991], [7.616, 7.29, 23.633], [5.856, 4.807, 21.879], [0.092, 3.624, 19.88], [7.605, 0.674, 22.156], [0.606, 5.914, 22.154], [4.147, 5.006, 17.118], [4.1, 2.036, 23.638], [9.446, 5.868, 18.046], [4.112, 7.287, 23.631], [7.606, 4.484, 23.69], [9.356, 4.801, 21.869], [4.137, 6.348, 15.536], [5.862, 8.584, 23.261], [9.352, 3.33, 23.26], [0.608, 9.728, 23.675], [4.214, 3.104, 19.971], [9.931, 10.571, 14.688], [1.69, 10.517, 14.166], [8.521, 2.265, 16.318], [1.86, 4.647, 12.369], [3.712, 4.079, 12.853], [0.634, 10.24, 17.901], [2.463, 6.741, 12.291], [10.195, 5.238, 12.709], [5.899, 10.112, 14.838], [9.633, 6.039, 15.462], [10.313, 2.937, 11.851], [5.922, 6.226, 13.527], [0.211, 2.488, 17.595], [1.88, 8.716, 15.185], [2.522, 6.42, 17.764], [7.792, 4.891, 16.081], [5.707, 6.347, 17.825]]}, "run_times": ["melt and quench of 2 cells with the learned potential PET-MAD, 64 runs (162 atoms): 2,190 to 7,304 s each on 4 vCPUs (AMD EPYC, Intel Xeon).", "r²SCAN relaxation, 128 runs (162 atoms): 320 to 14,587 s each on 16 vCPUs (AMD EPYC, Intel Xeon).", "HSE06 single point, 3 runs (162 atoms): 591 to 923 s each on 16 vCPUs (AMD EPYC)."]}